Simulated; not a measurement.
{"formula": "Sn4(C2O4)(PO4)2", "space_group": "P2_1/c", "property": "relaxed structure and formation energy", "method": {"name": "r²SCAN", "program": "dft", "known_error": "On oxides and halides in our tests, it missed measured formation enthalpies by 0.07 eV per atom and volumes by 1% on average. Its competing phases and elements may have used any of our builds. Put on one zero, their energies agreed within 0.13 meV per atom in nine of ten, but about one magnetic run in fifty ended in another state."}, "notes": ["A learned potential took the relaxation's first steps, and DFT finished it. No distortion of lower symmetry was looked for, except any that an order of spins or orbitals brings, so the crystal may be unstable against one.", "The values with spin–orbit coupling rest on a further run, with no atom moved. All the others leave it out.", "The hull is built from a list of measured and predicted phases of these elements, in the same method. Most of those were relaxed by a learned potential and then loosely by DFT, which in a few left the potential's cell as it was.", "A label such as Sn1 counts that element's sites, in the structure's order.", "Our list of phases has no other structure of this formula, so none was compared.", "The gap in r²SCAN is typically 20 to 30% too narrow, by our tests."], "values": {"formation_energy_eV_per_atom": -1.729, "energy_above_hull_meV_per_atom": 112, "cohesive_energy_eV_per_atom": 5.19, "band_gap_eV": 2.43, "gap_is_direct": true, "least_direct_gap_eV": 2.43, "density_g_per_cm3": 4.04, "volume_Å3_per_atom": 15.49, "magnetic_order": "none", "formation_energy_with_spin_orbit_eV_per_atom": -1.724, "band_gap_with_spin_orbit_eV": 2.43, "least_direct_gap_with_spin_orbit_eV": 2.43, "dimensions_of_bonding": 3, "is_polar": false, "nearest_neighbours_Å": {"C–O": 1.25, "P–O": 1.53, "Sn–O": 2.08}, "neighbours": {"Sn1": "5 O at 2.08 to 2.73 Å [1 more O at 3.11 Å]", "Sn2": "3 O (2 at 2.12 and 1 at 2.19 Å) [SnO₃ trigonal pyramid]", "C": "2 O at 1.25 and 1.26 Å (126° apart) and 1 C at 1.54 Å", "P": "4 O (1 at 1.53, 2 at 1.54 and 1 at 1.56 Å)", "O1": "1 P at 1.56 Å and 2 Sn at 2.19 and 2.53 Å", "O2, O4 and O5": "1 P at 1.53 to 1.54 Å and 1 Sn at 2.08 to 2.12 Å (P–O–Sn 127 to 139°)", "O3": "1 C at 1.26 Å and 1 Sn at 2.29 Å (C–O–Sn 118°)", "O6": "1 C at 1.25 Å and 2 Sn at 2.42 and 2.73 Å"}, "shortest_distances_of_other_pairs_Å": {"Sn–Sn": 3.76}, "lowest_mixture_of_other_formulas": [{"formula": "SnPO4", "space_group": "P2_1/c", "share_of_atoms": 0.6, "formation_energy_eV_per_atom": -2.134, "structure_is_by_analogy": true}, {"formula": "SnO2", "space_group": "P4_2/mnm", "share_of_atoms": 0.3, "formation_energy_eV_per_atom": -1.869, "structure_is_from": "the Materials Project"}, {"formula": "C", "share_of_atoms": 0.1}], "energy_above_that_mixture_meV_per_atom": 112}, "structure": {"cell": {"a": 4.753, "b": 5.899, "c": 22.227, "beta": 96.16}, "sites": [["Sn", "4e", 0.2309, 0.128, 0.0682], ["Sn", "4e", 0.2512, 0.6589, 0.183], ["C", "4e", 0.4382, 0.5858, 0.0213], ["P", "4e", 0.2242, 0.7322, 0.8268], ["O", "4e", 0.0904, 0.1841, 0.6627], ["O", "4e", 0.2415, 0.5928, 0.2764], ["O", "4e", 0.2663, 0.5121, 0.0558], ["O", "4e", 0.348, 0.5018, 0.8109], ["O", "4e", 0.3648, 0.6692, 0.3867], ["O", "4e", 0.4828, 0.2132, 0.982]], "relaxed_in": "r²SCAN", "before_relaxation": {"source": "a calculated one from the Materials Project", "space_group": "P2_1/c", "cell": {"a": 4.828, "b": 6.033, "c": 22.746, "beta": 94.88}, "sites": [["Sn", "4e", 0.2382, 0.1293, 0.0699], ["Sn", "4e", 0.2491, 0.6501, 0.184], ["C", "4e", 0.4378, 0.5841, 0.021], ["P", "4e", 0.2266, 0.7358, 0.8275], ["O", "4e", 0.0891, 0.1924, 0.6632], ["O", "4e", 0.2545, 0.5931, 0.2777], ["O", "4e", 0.2703, 0.5111, 0.0566], ["O", "4e", 0.3474, 0.5058, 0.8131], ["O", "4e", 0.3571, 0.6653, 0.3865], ["O", "4e", 0.4892, 0.2159, 0.9832]]}}, "notes_on_the_results": {"notes": ["Through its 5 O, Sn1 shares an edge with 1 Sn, and corners with 1 Sn (Sn–O–Sn 117°) and 2 P. Through its 3 O, Sn2 shares corners with 1 Sn (Sn–O–Sn 117°) and 3 P. Through its 4 O, P shares corners with 5 Sn. That count leaves out C.", "The formation energy is relative to grey Sn, graphite, black P (measured enthalpies usually start from red P or else from white P, which lies higher) and O₂ molecules.", "The relaxed crystal is itself among the listed phases, one from the Materials Project, and the Materials Project or the COD lists a sample in its space group.", "No moments survive from a start with parallel spins.", "The band gap is direct, at Γ."]}, "run_times": {"relaxation_and_ground_state": ["The learned potential PET-MAD, first guess at the structure, which DFT may not use (40 atoms): 22 s on 4 vCPUs (AMD EPYC).", "r²SCAN single point, 2 runs (40 atoms): 14 s (18 k-points, spin-polarised) and 15 s (70 k-points) on 16 vCPUs (AMD EPYC).", "r²SCAN single point (40 atoms, 12 k-points): 19 s on 4 vCPUs (AMD EPYC).", "r²SCAN relaxation (40 atoms, 18 k-points, 9 steps): 16 s on 16 vCPUs (AMD EPYC).", "r²SCAN single point with band energies, 2 runs (40 atoms, 18 k-points): 11 s (bands at 18 k-points) and 18 s (bands at 52 k-points) on 16 vCPUs (AMD EPYC).", "r²SCAN+SOC single point with band energies (40 atoms, 12 k-points, bands at 12 k-points): 32 s on 16 vCPUs (AMD EPYC).", "Together these used 31 vCPU-minutes."]}}